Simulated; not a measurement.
{"formula": "AgMg2InSe4", "space_group": "I-42m", "property": "point defect", "of": {"defect": "Zn on In's site"}, "method": {"name": "HSE06 supercell at one k-point, with the atoms held where r²SCAN+rVV10 left them after a search in PBEsol, and corrected for its size", "program": "VASP 6.6.1, with our DFT code for the band gap and the permittivities, and pydefect 0.10.1 for the correction", "known_error": "Only two deep acceptors' levels were checked, which were 0.06 and 0.13 eV deeper than measured."}, "notes": ["Charges from +1 to −1 were calculated, in a supercell of 48 atoms whose images lie 11.2 Å apart. There, at one mean-value k-point, away from Γ, VASP relaxed eight defect structures with PBEsol, and then, with r²SCAN+rVV10, the best at each charge that the defect held. A relaxation stops, often at its first step in the second functional, once it is predicted to gain under 4 meV more in the first or 8 meV in the second, and that gain is counted. One that runs out of steps may have up to 50 meV left. The size correction (after Kumagai and Oba) uses a static permittivity of 8.0 to 8.3 by axis.", "Only the nearest neighbours are listed, so longer bonds may be left out.", "The remaining notes are on the crystal's structure and ground state.", "r²SCAN+rVV10 puts Cu's and Ag's filled d levels too high, so such a compound's gap is typically 0.6 to 1.1 eV too narrow, and can close."], "caution": "Some of these results are doubtful; see the notes after them.", "values": {"host_band_gap_eV": 2.21, "stable_charges": [0, -1], "transition_levels": [{"charges": "0/-1", "above_valence_band_eV": null, "below_conduction_band_eV": null}]}, "structure": {"cell": {"a": 6.051, "c": 11.708}, "sites": [["Ag", "2a", 0, 0, 0], ["Mg", "4d", 0, 0.5, 0.25], ["In", "2b", 0, 0, 0.5], ["Se", "8i", 0.2457, 0.2457, 0.371]], "relaxed_in": "r²SCAN+rVV10", "starting_structure": "a calculated one from the Alexandria database"}, "ground_state": {"method": "r²SCAN+rVV10", "program": "our DFT code", "energy_above_hull_meV_per_atom": 17, "magnetic_order": "none"}, "notes_on_the_results": {"notes": ["VASP then ran HSE06 on three of the defect's structures and on the perfect cell, with the atoms held. Those are the states that were stable in r²SCAN or might become so, and the hybrid hasn't tested any other charge. The valence-band top is the perfect cell's highest level, moved by r²SCAN's step from its k-point to the true top, and the gap of 2.2 eV is HSE06's by our DFT code.", "A carrier is widely spread in the hybrid. In so small a cell its exchange with itself and the size correction then make its level too deep, so that isn't settled. In our tests such acceptors came out 0.15 to 0.35 eV deeper than measured.", "As the Fermi level rises through the gap, the defect's charge goes from 0 to −1. (0/−1) isn't settled, and came out 0.42 eV above the valence-band top and 1.79 eV below the conduction-band bottom. No positive state was found to be stable in the gap (though the crossing (+1/0) lies only 0.28 eV inside the valence band).", "Counting from the valence-band top, the study from r²SCAN+rVV10's energies, in the same gap, has (0/−1) at 0.26 eV.", "At a charge of −1, it has 4 Se at 2.44 Å, where In had 4 Se at 2.59 Å. At a charge of 0, with one unpaired electron and 55% of the atoms' spin on two Se and two Ag, it has 4 Se at 2.43 to 2.48 Å, where In had 4 Se at 2.59 Å.", "At a charge of 0 a carrier has a wide orbital, which in so small a cell gains up to 0.10 eV too much by exchange with itself, so it may be bound that much less."]}, "run_times": {"this_property": ["Our DFT code, r²SCAN single point, 2 runs (8 atoms): 8 s (75 k-points) and 13 s (200 k-points) on 4 vCPUs (AMD EPYC).", "Our DFT code, r²SCAN single point with band energies, 3 runs (8 atoms): from 8 s (75 k-points, bands at 3 k-points) to 15 s (75 k-points, bands at 49 k-points) on 4 vCPUs (AMD EPYC), summing to 34 s.", "Our DFT code, HSE06 single point (8 atoms, 75 k-points): 34 s on 16 vCPUs (AMD EPYC).", "Our DFT code, r²SCAN DFPT Γ-point phonons, permittivity and Born charges with their ground state (8 atoms, 75 k-points, further k-points of its own for the field's response): 42 s on 16 vCPUs (AMD EPYC).", "pydefect, finite-size charge corrections, 15 runs: 2 to 3 s each on 4 vCPUs (AMD EPYC), summing to 38 s.", "Its runs, timed or not, include those on the perfect crystal, and the semilocal search for the defect's structures."]}}